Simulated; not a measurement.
{"formula": "NiMn5Br12", "space_group": "C2/m", "property": "refractive index and optical absorption", "method": {"name": "r²SCAN+U+rVV10 by independent particles, moved to HSE06's gap, without excitons, local fields, phonons or spin–orbit coupling", "program": "dft", "known_error": "We have no test on magnets, and in our tests on 54 other crystals with direct gaps over 1.2 eV, it missed the refractive index measured below the gap by 3% on average."}, "notes": ["In a magnet one shift for all transitions is crude, and those within an ion's own shell, which colour many such crystals, are missing. Local fields would lower the index and the absorption most for light polarised perpendicular to its layers. In our tests on four layered semiconductors, that index less the one within the layers was 0.2 to 0.6 too high, so a large birefringence may be half the real one, and a small one many times too small or of the wrong sign.", "The onsets share the error of HSE06's gap. In our tests on 44 magnetic insulators of 3d metals, HSE06 missed the measured gap, mostly an edge of absorption, by 0.7 eV on average, and was usually too wide.", "The remaining notes are on the crystal's structure and ground state.", "In our tests on five chlorides and bromides, the gap in r²SCAN with a U was up to 1.5 eV too narrow.", "r²SCAN+U+rVV10 can choose the wrong magnetic order, or give one to a crystal that really has none."], "caution": "The crystal's structure or ground state is in some doubt; see the notes after the results.", "structure": {"cell": {"a": 6.628, "b": 11.48, "c": 12.668, "beta": 100.04}, "sites": [["Ni", "2a", 0, 0, 0], ["Mn", "2d", 0, 0.5, 0.5], ["Mn", "4g", 0, 0.3333, 0], ["Mn", "4h", 0, 0.1669, 0.5], ["Br", "4i", 0.1262, 0, 0.3778], ["Br", "4i", 0.2802, 0, 0.8818], ["Br", "8j", 0.1992, 0.1598, 0.1182], ["Br", "8j", 0.1255, 0.3332, 0.3769]], "relaxed_in": "r²SCAN+U+rVV10 (U = 2.4 eV on Ni and 1.7 eV on Mn)", "starting_structure": "a guess, made by putting other elements into another crystal's structure, and relaxing or resizing it with learned potentials"}, "values": {"refractive_index_at_long_wavelengths": 1.95, "electronic_permittivity": 3.81, "refractive_index_at_589_nm": 2.0, "refractive_index_at_589_nm_by_polarisation": {"perpendicular to the ab plane": 1.96, "along a": 2.02, "along b": 2.02}, "birefringence_at_long_wavelengths": 0.048, "birefringence_at_589_nm": 0.054, "abbe_number": 28, "onset_of_direct_absorption_at_1_per_μm_eV": 3.44, "onset_above_band_gap_eV": 0.2, "onset_of_direct_absorption_at_10_per_μm_eV": 5.32, "direct_absorption_at_589_nm_per_μm": 0, "efficiency_of_an_ideal_solar_cell_0.5_μm_thick_by_direct_absorption_percent": 1.4}, "ground_state": {"method": "r²SCAN+U+rVV10", "program": "dft", "energy_above_hull_meV_per_atom": 5, "magnetic_order": "ferrimagnetic", "kind_of_order_is_decided_in_this_method": false}, "notes_on_the_results": {"notes": ["Every transition is moved up by 0.94 eV, which makes the least direct gap 3.30 eV, as in HSE06. The band gap in HSE06 is 3.24 eV, and without phonons nothing is absorbed between the two. The calculated cell is nearly 3 copies of a smaller one, whose bands it folds together, so the least direct gap here may be an indirect gap of that smaller cell.", "The transition across r²SCAN+U+rVV10's least direct gap, at Γ in this cell's folded zone, is forbidden or nearly so: its Kane energy 2|p|²/m is under 0.01 eV. The first transition at that point whose mean Kane energy is 1 eV or more lies 2.32 eV higher.", "Some polarisation reaches 1 per μm at 3.43 eV, and at 3.55 eV all of them do, a spread of 0.12 eV. The first polarisation lies along a and the last nearly perpendicular to the ab plane, 85° apart. In between, the strongest absorption falls back to 1.7 per μm, at 3.55 eV.", "Up to 10 eV, the mean ε₂, smoothed by 0.1 eV, has peaks of 0.26 at 3.8 eV, 0.54 at 4.5 eV, 5.9 at 8.1 eV and 5.7 at 9.4 eV.", "The remaining notes are on the crystal's structure and ground state.", "The magnetic order is undecided, since the lowest states are too close to rank with confidence."]}, "run_times": {"this_property": ["HSE06 single point with band energies (18 atoms, 24 k-points, bands at 6 k-points, spin-polarised): 57 s on 16 vCPUs (AMD EPYC).", "r²SCAN+U+rVV10 single point with independent-particle optics (18 atoms, 96 k-points, 24-point k-mesh for the optics, 211 bands, k·p interpolation between the k-points, spin-polarised): 56 s on 16 vCPUs (AMD EPYC).", "r²SCAN+U+rVV10 single point with independent-particle optics (18 atoms, 96 k-points, 1 k-point for the optics, 63 empty bands, spin-polarised): 2.2 min on 16 vCPUs (Intel Xeon).", "Together these used 66 vCPU-minutes."]}}